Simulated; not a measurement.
{"material": "amorphous Ge₄₄Te₅₆", "family": "selector and phase-change alloys", "design": {"base": "Te", "second": "Ge", "second_percent": 44, "third": null, "third_percent": 0, "fourth": null, "fourth_percent": 0}, "nominal_atomic_percent": {"Ge": 44.0, "Te": 56.0}, "method": "One cell of this glass, which learned potentials quenched from the melt and DFT then relaxed. One cell's values scatter about the glass's. The melts were cooled under a load, which was chosen to bring six trial glasses near their measured densities. So fast a quench leaves more disorder than a real glass has, and the composition may really crystallise or unmix. VASP then calculated the cells in r²SCAN+rVV10 at one k-point, without spin. A cell counts as relaxed if no force is over 0.15 eV/Å. A learned potential proposes how the ions follow a strain or a field, and directions in which it slides are pinned. That can leave one cell's modulus a fifth too high. The moduli are Voigt's averages, an upper bound. Neighbours are counted within 0.4 Å of the sum of their covalent radii but not across four-membered rings, and their means are over the atoms. The mean bond length averages each kind of bond's median. The formation energy is from the elements' crystals and molecules, whose runs had their own cutoff and k-meshes, with no correction. The electrons' responses are plain r²SCAN's. The spectrum is of independent electrons on a finer mesh, with the empty bands raised by HSE06's shift. Tauc's line is fitted where α is 100,000 to 400,000 per cm. The index is at 1550 nm, from that spectrum alone. The index leaves out the defects' absorption, below the Tauc gap or under 0.25 eV in r²SCAN. A nearly gapless cell's index can be a fifth from the others'.", "check_against_measurements": {"summary": "Against measurements on chalcogenide films and glasses, this method's mean error, and its root-mean-square error in a change, were: density 3% low and 4% (32 cases, and 1 with no value); Young's modulus 14% low and 20% (32 cases); index 7% high and 11% (18 cases); dielectric constant κ 4% high and 24% (8 cases, and 2 with no value); Tauc gap 22% low and 29% (27 cases). Over amorphous materials of all sorts, they were 1% high and 2% for 50 bond lengths, and 1% high and 13% for 53 coordination numbers. Between like materials the Tauc gap did no better than predicting no change. There were too few cases to judge dielectric constant κ. No formation energy or thermal conductivity was compared.", "properties": {"density": {"bar": "met", "least_change_taken_as_resolved": "10%"}, "Young's modulus": {"bar": "missed, with an error in a change of 20%, against a bar of 13% and 44% for predicting no change", "least_change_taken_as_resolved": "22%"}, "refractive index": {"bar": "missed, with an error in a change of 11%, against a bar of 3.5% and 22% for predicting no change", "least_change_taken_as_resolved": "13%"}, "mean bond length": {"bar": "missed, with an error in a change of 2.7% among films, against a bar of 2% and 22% for predicting no change", "least_change_taken_as_resolved": "4%"}, "mean coordination number": {"bar": "missed, with an error in a change of 13% (15% among films), against a bar of 10% and 69% for predicting no change", "least_change_taken_as_resolved": "17%"}}, "failed": {"Tauc gap, between like materials": "an error in a change of 29%, against a bar of 9% and 24% for predicting no change"}}, "atoms_in_the_cell": {"Ge": 44, "Te": 56}, "density_g_per_cm3": 5.479, "youngs_modulus_gpa": 27.629, "mean_coordination": 2.9, "mean_bond_length_angstrom": 2.687, "formation_energy_ev_per_atom": 0.044, "refractive_index": 4.584, "tauc_gap_ev": 0.371, "bulk_modulus_gpa": 20.201, "shear_modulus_gpa": 10.86, "hse06_gap_between_levels_at_gamma_ev": 0.374, "failures": ["It gave no response to a field. Its gap in r²SCAN is under 0.25 eV, which is too narrow for a finite field."], "structure_from_the_learned_potential": {"cubic_cell_side_angstrom": 14.535, "positions_angstrom": {"Ge": [[10.074, 10.042, 13.443], [12.034, 1.436, 2.467], [1.586, 8.541, 9.692], [2.499, 12.43, 5.545], [5.169, 11.794, 11.934], [13.71, 11.577, 13.429], [13.789, 4.657, 6.283], [0.088, 3.328, 10.886], [10.155, 5.027, 4.348], [1.508, 9.137, 2.185], [3.214, 13.259, 12.914], [6.972, 6.344, 2.205], [11.9, 1.239, 6.254], [5.424, 12.206, 2.063], [9.874, 11.867, 0.672], [12.216, 8.798, 10.57], [1.664, 10.764, 10.754], [8.09, 13.417, 14.499], [5.254, 9.666, 8.884], [8.802, 13.928, 12.181], [1.201, 0.283, 12.145], [7.447, 2.829, 12.385], [12.067, 1.25, 12.623], [3.499, 2.642, 9.267], [5.037, 1.477, 1.061], [3.122, 5.724, 4.17], [2.714, 3.473, 5.622], [6.709, 4.975, 5.472], [13.771, 6.399, 3.094], [5.51, 14.088, 7.311], [7.143, 2.971, 8.64], [7.807, 7.579, 11.124], [9.198, 13.313, 6.08], [14.217, 5.552, 9.731], [5.804, 11.621, 7.379], [3.686, 7.938, 14.142], [2.876, 5.293, 1.692], [13.793, 12.186, 5.347], [3.43, 0.085, 6.119], [8.849, 9.971, 11.166], [9.852, 7.825, 7.917], [10.31, 12.265, 4.082], [10.501, 7.522, 1.854], [13.921, 3.007, 0.678]], "Te": [[5.46, 7.111, 4.397], [12.294, 3.213, 7.888], [9.198, 7.648, 4.089], [1.173, 6.879, 0.51], [1.345, 5.373, 7.615], [11.819, 13.13, 2.049], [1.764, 1.364, 7.623], [13.798, 8.483, 8.461], [8.801, 7.938, 14.449], [7.334, 3.848, 3.217], [7.322, 0.567, 5.767], [9.23, 1.611, 10.882], [10.452, 6.649, 10.33], [2.466, 2.645, 11.908], [8.565, 10.882, 2.771], [7.175, 0.015, 2.117], [0.121, 3.648, 4.073], [3.267, 12.45, 9.658], [13.891, 0.846, 10.275], [12.266, 6.593, 5.492], [1.049, 12.016, 3.401], [12.555, 9.124, 1.907], [3.998, 1.56, 4.128], [12.585, 8.966, 13.394], [6.353, 4.512, 10.779], [8.224, 10.976, 6.684], [10.159, 1.555, 0.317], [11.811, 10.522, 5.321], [11.485, 5.123, 1.682], [8.888, 3.955, 14.269], [6.581, 11.26, 14.266], [11.21, 13.029, 12.276], [10.217, 1.925, 4.409], [1.439, 7.759, 4.518], [5.454, 0.755, 9.604], [3.369, 13.802, 1.055], [5.04, 5.558, 0.233], [2.055, 2.917, 1.065], [3.264, 8.446, 7.721], [4.569, 10.932, 5.196], [1.538, 6.611, 11.37], [14.163, 0.411, 14.344], [8.871, 5.01, 6.932], [10.574, 10.389, 9.244], [7.5, 12.263, 10.537], [13.815, 11.772, 10.739], [4.998, 4.211, 7.308], [7.116, 7.77, 8.461], [4.943, 9.149, 11.458], [13.859, 0.258, 4.822], [11.001, 13.936, 7.853], [1.979, 10.831, 13.375], [4.187, 9.287, 1.902], [0.799, 11.811, 7.399], [5.679, 0.986, 13.017], [13.1, 4.094, 12.887]]}}, "structure_relaxed_by_dft": {"cubic_cell_side_angstrom": 14.634, "positions_angstrom": {"Ge": [[10.156, 10.196, 13.585], [11.968, 1.439, 2.361], [1.618, 8.669, 9.666], [2.525, 12.518, 5.551], [5.219, 11.999, 11.893], [13.929, 11.662, 13.594], [13.905, 4.555, 6.44], [0.066, 3.441, 11.097], [10.217, 5.139, 4.43], [1.524, 9.101, 2.149], [3.171, 13.39, 13.031], [7.067, 6.287, 2.13], [11.939, 1.134, 6.234], [5.424, 12.229, 2.11], [9.794, 12.288, 0.465], [12.539, 9.136, 10.621], [1.706, 10.872, 10.789], [7.714, 13.824, 14.415], [5.386, 9.634, 8.953], [8.882, 14.086, 12.138], [1.104, 0.233, 12.124], [7.515, 2.946, 12.542], [12.045, 1.387, 12.735], [3.473, 2.639, 9.278], [4.96, 1.427, 1.306], [3.224, 5.679, 4.166], [2.677, 3.54, 5.701], [6.764, 4.938, 5.483], [13.912, 6.216, 3.277], [5.589, 14.141, 7.33], [7.104, 2.99, 8.827], [8.03, 7.587, 11.184], [9.284, 13.276, 6.066], [14.252, 5.724, 9.767], [5.878, 11.67, 7.473], [3.725, 7.861, 14.207], [2.95, 5.218, 1.704], [13.871, 12.197, 5.374], [3.466, 0.073, 6.177], [9.024, 10.006, 11.287], [10.04, 7.921, 8.104], [10.323, 12.267, 3.996], [10.586, 7.57, 1.828], [14.059, 3.022, 0.761]], "Te": [[5.539, 7.069, 4.352], [12.312, 3.081, 7.924], [9.329, 7.779, 4.097], [1.238, 6.838, 0.526], [1.384, 5.255, 7.813], [11.859, 13.192, 2.039], [1.749, 1.274, 7.711], [13.944, 8.511, 8.381], [8.908, 8.018, 14.482], [7.431, 3.817, 3.208], [7.551, 0.574, 5.945], [9.23, 1.743, 10.893], [10.561, 6.737, 10.508], [2.492, 2.59, 11.954], [8.527, 11.06, 2.555], [7.101, 14.551, 2.27], [0.131, 3.563, 4.187], [3.209, 12.697, 9.739], [13.834, 1.032, 10.339], [12.399, 6.544, 5.631], [1.057, 12.067, 3.423], [12.599, 9.253, 1.895], [4.192, 1.702, 4.312], [12.713, 9.106, 13.623], [6.178, 4.481, 10.935], [8.259, 10.956, 6.622], [10.051, 1.596, 0.29], [11.891, 10.518, 5.219], [11.561, 5.152, 1.623], [9.094, 4.152, 14.337], [6.522, 11.434, 14.32], [11.298, 13.294, 12.45], [10.245, 1.909, 4.428], [1.492, 7.67, 4.491], [5.477, 0.778, 9.606], [3.318, 13.837, 1.121], [5.108, 5.497, 0.231], [2.107, 2.825, 1.096], [3.38, 8.483, 7.764], [4.635, 11.059, 5.234], [1.37, 6.832, 11.465], [14.168, 0.496, 14.399], [8.927, 4.996, 6.93], [10.659, 10.464, 9.288], [7.684, 12.255, 10.562], [13.886, 11.805, 10.847], [5.045, 4.301, 7.386], [7.235, 7.757, 8.513], [4.914, 9.32, 11.517], [13.924, 0.17, 4.816], [11.108, 13.897, 7.842], [2.005, 10.882, 13.427], [4.23, 9.253, 1.841], [0.814, 11.851, 7.444], [5.784, 1.013, 13.286], [13.304, 4.296, 13.144]]}}, "run_times": ["melt and quench on a learned NEP in LAMMPS, and an anneal on PET-MAD-S 1.6, 6 runs (100 atoms): 686 to 1,038 s each on 4 vCPUs (Intel Xeon).", "r²SCAN+rVV10 relaxation in VASP, 6 runs (100 atoms): 483 to 2,418 s each on 16 vCPUs (AMD EPYC, Intel Xeon).", "r²SCAN response to a field in VASP, 2 runs (100 atoms): 1,969 to 2,316 s each on 16 vCPUs (AMD EPYC).", "r²SCAN+rVV10 force constants in VASP, 2 runs (100 atoms): 620 to 768 s each on 16 vCPUs (AMD EPYC).", "r²SCAN+rVV10 elastic constants in VASP, 6 runs (100 atoms): 798 to 1,278 s each on 16 vCPUs (AMD EPYC, Intel Xeon).", "HSE06 levels in VASP, 4 runs (100 atoms): 149 to 255 s each on 16 vCPUs (AMD EPYC, Intel Xeon).", "r²SCAN optical spectrum in VASP, 4 runs (100 atoms): 328 to 815 s each on 16 vCPUs (AMD EPYC, Intel Xeon).", "r²SCAN response to a field in VASP, with no result, 2 runs: 54 to 55 s each on 16 vCPUs (Intel Xeon)."]}